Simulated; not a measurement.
{"formula": "RbIBr4", "space_group": "C2/c", "property": "orbital make-up of the electronic states", "method": {"name": "r²SCAN+rVV10, with Löwdin's projections of the states", "program": "our DFT code", "known_error": "In our tests on 61 crystals, our DFT code and VASP agreed within 0.05 eV on a centre and 1 point on a share nine times in ten, but another choice of orbitals often changes a share by 10 to 60% of itself, and typically moves a centre by 0.1 eV, or by 0.3 for an early metal's d and 0.7 for a metal's p."}, "notes": ["Our DFT code projects the states on free atoms' orbitals, made orthogonal by Löwdin's method, and our own script averages over energy, so counts and shares are approximate.", "A shell's centre is the mean energy of the middle 80% of its filled states, over all its element's atoms, and its marks are the means around their 10% and 90% points. Its count includes its share of the bonds, so a formally empty shell has one too.", "Energies are from the valence-band top, and states are counted down to −17 eV. A shell may have gaps between its marks, so its centre is a mean and needn't be a level. Weight in a distant band can pull a mark far out, and the centre too.", "The shares of the highest filled and the lowest empty state are means over any states that are degenerate with them. Those within 0.3 eV can differ, since a flatter band nearby can outweigh that state.", "The rest of the states lies in shells that aren't named, such as most elements' outer s, or in no orbital, as between the atoms. Most metals' empty p shells aren't projected on, so their neighbours' counts and shares take in part of that weight.", "These states are calculated without spin–orbit coupling, which would split Br 4p, I 5p and Rb 4p.", "The remaining notes are on the crystal's structure and ground state.", "The gap of a halide in r²SCAN+rVV10 is typically 25 to 35% too narrow, by our tests."], "values": {"filled_shells": {"Rb 4p": {"electrons_per_atom": 6.0, "centre_eV": -9.5, "lower_mark_eV": -9.5, "upper_mark_eV": -9.5}, "I 5p": {"electrons_per_atom": 4.2, "centre_eV": null, "lower_mark_eV": null, "upper_mark_eV": -0.4}, "Br 4p": {"electrons_per_atom": 5.4, "centre_eV": -1.47, "lower_mark_eV": -3.8, "upper_mark_eV": -0.5}}, "shares_within_0.3_eV_of_the_valence_band_top_percent": {"Br 4p": 70, "I 5p": 29, "the rest": 1}, "shares_within_0.3_eV_of_the_conduction_band_bottom_percent": {"Br 4p": 52, "I 5p": 43, "the rest": 5}, "shares_of_the_highest_filled_state_percent": {"Br 4p": 67, "I 5p": 32, "the rest": 1}, "shares_of_the_lowest_empty_state_percent": {"Br 4p": 51, "I 5p": 43, "the rest": 7}}, "structure": {"cell": {"a": 12.978, "b": 5.97, "c": 11.077, "beta": 97.97}, "sites": [["Rb", "4e", 0, 0.2483, 0.25], ["I", "4c", 0.25, 0.25, 0], ["Br", "8f", 0.0448, 0.2458, 0.9217], ["Br", "8f", 0.2276, 0.0943, 0.6529]], "relaxed_in": "r²SCAN+rVV10", "starting_structure": "a calculated one from the Alexandria database"}, "ground_state": {"method": "r²SCAN+rVV10", "program": "our DFT code", "energy_above_hull_meV_per_atom": 0, "magnetic_order": "none"}, "notes_on_the_results": {"notes": ["Part of I 5p lies far down, among the s bands, which pull its lower mark down to −7.1 eV, and can pull its centre too, which comes out at −3.65 eV, so neither is given as a value.", "The highest energy at which Rb 4p holds most of the states is −9.41 eV, and the next band begins 4.35 eV above that."]}, "run_times": {"this_property": ["Our DFT code, r²SCAN+rVV10 single point with density of states (12 atoms, 75 k-points, 500-point k-mesh for the density of states): 28 s on 16 vCPUs (AMD EPYC)."]}}